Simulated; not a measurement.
{"formula": "Hg2BeTe3", "space_group": "Cmc2_1", "property": "band gap under pressure", "method": {"name": "r²SCAN+rVV10, from cells of slightly less and more volume with the shape and atoms relaxed, at 0 K", "program": "dft", "known_error": "In our tests of r²SCAN on nine mostly stiff crystals without moments, the gap's dE/d ln V was on average 1.0 eV from the measured one and its dE/dP 7 meV per GPa, though a soft crystal's error per GPa can be many times that."}, "notes": ["The slopes leave out spin–orbit coupling, which can change them.", "The remaining notes are on the crystal's structure and ground state.", "Without spin–orbit coupling, a narrow gap in r²SCAN+rVV10 of a compound of Sb, Te, Hg or Tl can be too wide as well as too narrow.", "With spin–orbit coupling a gap in r²SCAN+rVV10 is usually too narrow, so it needn't be nearer the real one than the gap without."], "values": {"gap_slope_with_pressure_meV_per_GPa": 69.0, "gap_slope_with_log_volume_eV": -3.33, "least_direct_gap_slope_with_log_volume_eV": -3.33, "hydrostatic_bulk_modulus_GPa": 48.3}, "structure": {"cell": {"a": 13.102, "b": 7.596, "c": 7.195}, "sites": [["Hg", "8b", 0.1584, 0.1696, 0], ["Be", "4a", 0, 0.3459, 0.494], ["Te", "4a", 0, 0.3686, 0.8377], ["Te", "8b", 0.1506, 0.1866, 0.391]], "relaxed_in": "r²SCAN+rVV10", "starting_structure": "a calculated one from the Open Quantum Materials Database"}, "ground_state": {"method": "r²SCAN+rVV10", "program": "dft", "energy_above_hull_meV_per_atom": 13, "band_gap_eV": 0.81, "band_gap_with_spin_orbit_eV": 0.56, "magnetic_order": "none"}, "notes_on_the_results": {"notes": ["With 2% less and more volume (steps of 0.02 in ln V), and the shape and atoms relaxed, the pressure changes by +1.01 and −0.92 GPa, which is a bulk modulus of 48.3 GPa. Each 1% of volume changes a by 0.36%, b by 0.32% and c by 0.32%.", "The r²SCAN+rVV10 gap changes by +67 meV when squeezed and by −66 meV when stretched, so dE/d ln V is −3.33 eV and dE/dP is 69.0 meV per GPa.", "The gap stays direct, so the least direct gap has nearly the same slope."]}, "run_times": {"this_property": ["r²SCAN+rVV10 relaxation in a fixed cell, 6 runs (12 atoms, 120 k-points): from 16 s (3 steps) to 30 s (5 steps) on 16 vCPUs (AMD EPYC), summing to 2.5 min.", "r²SCAN+rVV10 single point with band energies, 3 runs (12 atoms, 72 k-points, bands at 36 k-points): 12 to 13 s each on 16 vCPUs (AMD EPYC), summing to 38 s.", "Together these used 50 vCPU-minutes."]}}